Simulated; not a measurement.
{"formula": "YAl4", "space_group": "Imma", "property": "Bader charges", "method": {"name": "r²SCAN, with Bader's analysis of the density", "program": "our DFT code", "known_error": "In our tests on over 100 crystals, our DFT code's and VASP's mean charges of an element differed by 0.01 e in the median, and by about 0.3 e at most, in perchlorates, where our DFT code's match a calculation with all the electrons."}, "notes": ["Sites are numbered by element in the order of the structure's list, and are given only where an element's atoms differ by 0.05 e or more.", "A Bader charge is not an oxidation state: in a salt it's usually smaller, and in an alloy it also counts how the atoms share the space.", "Our own script averages the atoms' charges, and gives any maximum of the density on a bond between two like atoms of a non-metal or metalloid to those atoms.", "Electrons between the atoms, as in an electride, count as an atom's unless the density has a maximum there."], "values": {"mean_charges_e": {"Y": 1.39, "Al": -0.35}, "charges_of_unlike_sites_e": {"Al1": -0.36, "Al2": -0.03, "Al3": -0.5}, "mean_basin_volumes_Å3": {"Y": 16.2, "Al": 19.5}}, "structure": {"cell": {"a": 4.415, "b": 6.25, "c": 13.659}, "sites": [["Y", "4e", 0, 0.25, 0.3875], ["Al", "4a", 0, 0, 0], ["Al", "4e", 0, 0.25, 0.6135], ["Al", "8h", 0, 0.0368, 0.8018]], "relaxed_in": "r²SCAN", "starting_structure": "a calculated one from the Alexandria database"}, "ground_state": {"method": "r²SCAN", "program": "our DFT code", "energy_above_hull_meV_per_atom": 17, "magnetic_order": "none"}, "run_times": {"this_property": ["Our DFT code, r²SCAN single point with Bader charges (10 atoms, 480 k-points): 25 s on 4 vCPUs (AMD EPYC)."]}}